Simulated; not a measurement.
{"formula": "BaCo4InO7", "space_group": "P1", "property": "magnetic ordering temperature, exchange couplings and magnons", "method": {"name": "r²SCAN linear response, with a classical Monte Carlo", "program": "The DFT code and UppASD 6.0.2", "known_error": "On insulators it came within a fifth of the measured ordering temperature for 10 of 16 in our first test, but within a quarter for only 3 of 11 in a second, where it gave 0.5 to 5 times the measured one."}, "notes": ["These values belong to the calculated collinear order, which may well not be the real one, and another order would have others.", "The spins are turned slightly, with all the electrons free to relax, and the energy is mapped on E = −Σ J e·e over pairs of unit vectors, so a positive J favours parallel spins.", "The response is on a k-mesh of 288 points, with 272 empty bands and a smearing of 0.1 eV.", "The response leaves out the U with which the crystal was relaxed.", "The Curie–Weiss temperature is much rougher than an ordering temperature, and can have the wrong sign where couplings compete.", "An element's sites are numbered as they come in the structure.", "The remaining notes are on the crystal's structure and ground state.", "In our tests on oxides, the gap in r²SCAN with a U missed measured ones by 0.5 eV on average, and was about as often too wide as too narrow.", "r²SCAN+U can choose the wrong magnetic order, or give one to a crystal that really has none.", "With a U, an order of the d orbitals can distort a crystal far more than it really does."], "caution": "Some of these results are doubtful; see the notes after them.", "values": {"curie_temperature_K": null}, "structure": {"cell": {"a": 6.215, "b": 6.236, "c": 10.156, "alpha": 90.29, "beta": 90.16, "gamma": 119.88}, "sites": [["Ba", "1a", 0, 0, 0], ["Ba", "1a", 0.3281, 0.6735, 0.5052], ["Co", "1a", 0.0117, 0.498, 0.8145], ["Co", "1a", 0.3216, 0.1593, 0.3152], ["Co", "1a", 0.4831, 0.9994, 0.8149], ["Co", "1a", 0.5051, 0.5236, 0.8196], ["Co", "1a", 0.6574, 0.3375, 0.5647], ["Co", "1a", 0.6698, 0.3347, 0.0654], ["Co", "1a", 0.8175, 0.6835, 0.3151], ["Co", "1a", 0.8534, 0.1817, 0.3157], ["In", "1a", 0.3238, 0.6789, 0.1246], ["In", "1a", 0.9985, 0.9971, 0.6232], ["O", "1a", 0.0056, 0.4437, 0.0039], ["O", "1a", 0.1391, 0.8365, 0.2319], ["O", "1a", 0.154, 0.8232, 0.7419], ["O", "1a", 0.1833, 0.3711, 0.2665], ["O", "1a", 0.1983, 0.3478, 0.7405], ["O", "1a", 0.3219, 0.1103, 0.5026], ["O", "1a", 0.4469, 0.0005, 0.0033], ["O", "1a", 0.541, 0.5504, 0.0022], ["O", "1a", 0.6609, 0.8676, 0.2483], ["O", "1a", 0.664, 0.3473, 0.7592], ["O", "1a", 0.6709, 0.3354, 0.2595], ["O", "1a", 0.6879, 0.8545, 0.7612], ["O", "1a", 0.7731, 0.6719, 0.5034], ["O", "1a", 0.8685, 0.2032, 0.5024]], "relaxed_in": "r²SCAN+U (U = 2.3 eV on Co)", "starting_structure": "a calculated one from the Materials Project"}, "ground_state": {"method": "r²SCAN+U", "program": "dft", "energy_above_hull_meV_per_atom": 17, "magnetic_order": "ferrimagnetic"}, "notes_on_the_results": {"notes": ["Since this calculation closes the gap, none of the figures below is given as a value.", "In this calculation it is a metal, although the ground state has a gap, so what follows are a metal's couplings and may be far from the insulator's. Its spins are Co6 2.96, Co5 3.01, Co8 3.41, Co1 2.84, Co7 2.87, Co4 3.46, Co2 2.88 and Co3 2.98 μB, with what they induce around them. The moments on O14 (0.23 μB), O1 (0.15 μB), O2 (0.17 μB) and O12 (0.23 μB) count as induced, and not as spins.", "The chief couplings in meV, each with the first atom's number of such neighbours and how their spins lie: Co8–Co2 −28.9 (1 at 2.98 Å, opposed); Co1–Co4 −33.5 (1 at 2.99 Å, opposed), −28.7 (1 at 3.23 Å, opposed); Co8–Co7 −36.3 (1 at 3.00 Å, opposed), −30.7 (1 at 3.25 Å, opposed); Co1–Co3 −22.9 (1 at 3.04 Å, opposed); Co4–Co3 −13.0 (1 at 3.04 Å, parallel); Co7–Co2 −12.2 (1 at 3.06 Å, parallel); Co5–Co3 −23.5 (1 at 3.14 Å, opposed); Co6–Co4 −8.5 (1 at 3.14 Å, opposed); Co5–Co7 −11.4 (1 at 3.16 Å, opposed); Co6–Co2 −20.0 (1 at 3.16 Å, opposed). They are chosen by strength, number and nearness, and the strongest left out is Co8–Co2 −20.0 (1 at 3.24 Å, opposed).", "All of one atom's couplings add up to: Co6 +34.9, Co5 +51.9, Co8 +131, Co1 +82.5, Co7 +59.6, Co4 +78.5, Co2 +47.6, Co3 +36.9 meV. In such a sum each counts as positive where it favours this order. The model fades them out between 7 and 14 Å, and each sum is of the faded ones, though the chief couplings are given whole. Couplings that aren't listed change these sums markedly. In the model, parallel spins lie 82 meV per spin above this order, with the structure held.", "Cooled in UppASD, the model ends in a spiral or canted state, 0.08 meV per spin below this order. That gain is 0.2% of the cooled state's energy. In that state the Co7–Co2 pairs at 3.06 Å that are parallel in this order have a mean cosine of +0.67, and the Co5–Co1 pairs at 3.17 Å that are parallel in this order have a mean cosine of +0.78.", "In a classical Monte Carlo (UppASD) the cooled state orders at 116 K, against 307 K in mean field. That state isn't the collinear order that was calculated, but is nearly level with it and has no net moment either. Couplings that oppose this order cancel 31% of those that favour it. The Monte Carlo's figure is sensitive to errors in that share. The Curie–Weiss temperature is −380 K.", "The remaining notes are on the crystal's structure and ground state.", "The crystal's relaxation moved far from the starting structure.", "The crystal's relaxation began in space group P6_3mc with 26 atoms in the primitive cell, and didn't keep that symmetry.", "Its opposed Co moments are equal, as in an antiferromagnet, and it counts as ferrimagnetic only because no symmetry relates their sites."]}, "run_times": {"this_property": ["r²SCAN single point (26 atoms, 60 k-points, spin-polarised, light settings): 69 s on 16 vCPUs (AMD EPYC).", "r²SCAN single point with exchange couplings (26 atoms, 288 k-points, spin-polarised): 2.8 h on 32 vCPUs (AMD EPYC).", "UppASD, classical Heisenberg Monte Carlo temperature scan with the model's ground state (8 spins and 1,086 couplings per cell, supercells of some thousands of spins): 41 s on 16 vCPUs (Intel Xeon).", "Together these used 91 vCPU-hours."]}}